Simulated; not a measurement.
{"formula": "HoVO4", "space_group": "I4_1/amd", "property": "relaxed structure and ground state", "method": {"name": "BLYP", "program": "our DFT code", "in_general": "The crystal is relaxed with density functional theory in our DFT code, a plane-wave PAW code, using BLYP, a GGA functional, with spin. DFT starts from a learned potential's guess (PET-MAD or PET-OMat) where that lies near the starting structure, and from the starting structure too where the guess goes far. A few collinear magnetic orders are tried wherever a moment survives, and the relaxation keeps the starting symmetry unless such an order lowers it. All this is at 0 K, for perfectly ordered crystals, without zero-point energy, spin–orbit coupling, a Hubbard U or long-range dispersion forces.", "caveats": ["Holding 4f in the core can leave false steps in formation energy against La and Lu, which keep it in the valence. We haven't measured them in BLYP. A frozen 4f shell overstates the lanthanides' contraction. In our r²SCAN tests against measured cells, insulators' volumes were typically 2% too large with Pr or Nd and 1 to 2% too small with Dy to Tm, against 0.5% too large with Y, La or Lu.", "Our PAW files hold the 4f electrons of Ho in the core, as those of a trivalent ion, so its 4f moments and levels are left out unless a method treats that shell by name."]}, "notes": ["Ho is calculated as trivalent, with its 4f electrons held in the core, so their moment and levels are left out. Its PAW file is pslibrary's, regenerated by Quantum ESPRESSO 7.5's atomic code with an added f projector that was set by agreement with VASP.", "Holding 4f in the core can leave false steps in formation energy against La and Lu, which keep it in the valence. We haven't measured them in BLYP. A frozen 4f shell overstates the lanthanides' contraction. In our r²SCAN tests against measured cells, insulators' volumes were typically 2% too large with Pr or Nd and 1 to 2% too small with Dy to Tm, against 0.5% too large with Y, La or Lu."], "structure": {"origin_choice": 2, "cell": {"a": 7.225, "c": 6.355}, "sites": [["Ho", "4a", 0, 0.75, 0.125], ["V", "4b", 0, 0.25, 0.375], ["O", "16h", 0, 0.066, 0.201]], "relaxed_in": "BLYP", "starting_structure": "a measured one from the Crystallography Open Database", "before_relaxation": {"space_group": "I4_1/amd", "origin_choice": 2, "cell": {"a": 7.121, "c": 6.293}, "sites": [["Ho", "4a", 0, 0.75, 0.125], ["V", "4b", 0, 0.25, 0.375], ["O", "16h", 0, 0.064, 0.203]]}}, "values": {"volume_Å3_per_atom": 13.82, "density_g_per_cm3": 5.6, "formation_energy_eV_per_atom": -3.209, "band_gap_eV": 2.84, "least_direct_gap_eV": 2.84, "magnetic_order_without_4f_moments": "none"}, "measured": ["Measured at an unlisted temperature: a = 7.121 Å and c = 6.293 Å (Fuess and Kallel, Journal of Solid State Chemistry 5, 11, 1972; COD 1526061). The relaxed volume is 4.0% larger. In the measured cell, the relaxed fractional coordinates put every atom within 0.02 Å of its measured place."], "notes_on_the_results": {"notes": ["Relaxed HoVO₄: space group I4_1/amd, 12 atoms in the primitive cell, 13.82 Å³ per atom, 5.60 g/cm³", "Neighbours: Ho has 8 O (4 at 2.33 and 4 at 2.46 Å) [distorted HoO₈ triangular dodecahedron]. V has 4 O at 1.73 Å [VO₄ tetrahedron, angles 101 to 114°]. O has 1 V at 1.73 Å and 2 Ho at 2.33 and 2.46 Å. The shortest Ho–V distance is 3.18 Å, Ho–Ho 3.95 Å and V–V 3.95 Å.", "Formation energy: −3.209 eV per atom, from hcp Ho (space group P6_3/mmc), bcc V (space group Im-3m) and O₂ molecules.", "Magnetism: no moments survive from a start with parallel spins. Ho's 4f moment is left out, since its 4f electrons are held in the core.", "Band gap (BLYP): 2.84 eV, direct, at Γ."]}, "run_times": {"this_calculation": ["Our DFT code, BLYP single point, 2 runs (12 atoms): 3 s (6×6×6 k-mesh) and 6 s (4×4×4 k-mesh, spin-polarised) on 4 vCPUs (AMD EPYC).", "Our DFT code, BLYP relaxation (12 atoms, 4×4×4 k-mesh, 7 steps): 18 s on 4 vCPUs (AMD EPYC).", "Our DFT code, BLYP single point with band energies, 3 runs (12 atoms, 4×4×4 k-mesh): from 3 s (bands at 10 k-points) to 6 s (bands at 60 k-points) on 4 vCPUs, summing to 13 s.", "Together these used 2.7 vCPU-minutes."]}}